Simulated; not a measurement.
{"formula": "CaLaZn10", "space_group": "Pmmm", "property": "relaxed structure and formation energy", "method": {"name": "r²SCAN", "program": "dft", "known_error": "On alloys and other crystals with few anions or none in our tests, it missed measured formation enthalpies by 0.05 eV per atom and volumes by 1.5% on average. Its competing phases and elements may have used any of our builds. Put on one zero, their energies agreed within 0.13 meV per atom in nine of ten, but about one magnetic run in fifty ended in another state."}, "notes": ["A learned potential took the relaxation's first steps, and DFT finished it. No distortion of lower symmetry was looked for, except any that an order of spins or orbitals brings, so the crystal may be unstable against one.", "The hull is built from a list of measured and predicted phases of these elements, in the same method. Most of those were relaxed by a learned potential and then loosely by DFT, which in a few left the potential's cell as it was.", "The states at the Fermi level are averaged over about 0.1 eV.", "A label such as Zn1 counts that element's sites, in the structure's order.", "The formation energy is relative to fcc Ca, double hcp La and hcp Zn.", "Our list of phases has no other structure of this formula, so none was compared."], "structure": {"cell": {"a": 4.194, "b": 5.361, "c": 9.32}, "sites": [["Ca", "1a", 0, 0, 0], ["La", "1g", 0, 0.5, 0.5], ["Zn", "1d", 0.5, 0, 0.5], ["Zn", "1f", 0.5, 0.5, 0], ["Zn", "2q", 0, 0, 0.3234], ["Zn", "2r", 0, 0.5, 0.1588], ["Zn", "4v", 0.5, 0.2518, 0.2509]], "relaxed_in": "r²SCAN", "before_relaxation": {"source": "a calculated one from the Alexandria database", "space_group": "Pmmm", "cell": {"a": 4.288, "b": 5.393, "c": 9.411}, "sites": [["Ca", "1a", 0, 0, 0], ["La", "1g", 0, 0.5, 0.5], ["Zn", "1d", 0.5, 0, 0.5], ["Zn", "1f", 0.5, 0.5, 0], ["Zn", "2q", 0, 0, 0.3235], ["Zn", "2r", 0, 0.5, 0.1602], ["Zn", "4v", 0.5, 0.2528, 0.2532]]}}, "values": {"formation_energy_eV_per_atom": -0.308, "energy_above_hull_meV_per_atom": 1, "cohesive_energy_eV_per_atom": 2.04, "band_gap_eV": 0.0, "states_at_fermi_level_per_eV_per_atom": 0.33, "unenhanced_sommerfeld_coefficient_mJ_per_K2_per_mol_of_atoms": 0.78, "density_g_per_cm3": 6.6, "volume_Å3_per_atom": 17.46, "magnetic_order": "none", "dimensions_of_bonding": 3, "is_polar": false, "nearest_neighbours_Å": {"Zn–Zn": 2.57, "Ca–Zn": 3.01, "La–Zn": 3.15}, "neighbours": {"Ca": "18 Zn at 3.01 to 3.42 Å", "La": "18 Zn (4 at 3.15, 2 at 3.18 and 12 at 3.40 Å)", "Zn1": "8 Zn (4 at 2.67 and 4 at 2.69 Å) and 4 La at 3.40 Å [icosahedron]", "Zn2": "8 Zn (4 at 2.57 and 4 at 2.69 Å) and 4 Ca at 3.40 Å [icosahedron]", "Zn3": "9 Zn (6 at 2.58 to 2.67 and 3 at 3.09 to 3.29 Å), 1 Ca at 3.01 Å and 2 La at 3.15 Å", "Zn4": "9 Zn (6 at 2.57 to 2.63 and 3 at 2.96 to 3.09 Å), 2 Ca at 3.06 Å and 1 La at 3.18 Å", "Zn5": "8 Zn at 2.58 to 2.70 Å, 2 La at 3.40 Å and 2 Ca at 3.42 Å [icosahedron]"}, "lowest_mixture_of_other_formulas": [{"formula": "La3Zn22", "space_group": "I4_1/amd", "share_of_atoms": 0.694, "formation_energy_eV_per_atom": -0.314, "structure_is_from": "the Materials Project"}, {"formula": "CaZn2", "space_group": "Imma", "share_of_atoms": 0.194, "formation_energy_eV_per_atom": -0.318, "structure_is_from": "the Materials Project"}, {"formula": "CaZn5", "space_group": "P6/mmm", "share_of_atoms": 0.111, "formation_energy_eV_per_atom": -0.263, "structure_is_from": "the Materials Project"}], "energy_above_that_mixture_meV_per_atom": 1}, "notes_on_the_results": {"notes": ["The relaxed crystal is itself among the listed phases, one from Alexandria.", "No lower state came from starting with parallel spins."]}, "run_times": {"relaxation_and_ground_state": ["The learned potential PET-MAD, first guess at the structure, which DFT may not use (12 atoms): 9 s on 4 vCPUs (Intel Xeon).", "r²SCAN single point, 4 runs (12 atoms): from 12 s (150 k-points, light settings) to 18 s (150 k-points, spin-polarised, light settings) on 4 vCPUs (AMD EPYC), summing to 64 s.", "r²SCAN single point (12 atoms, 432 k-points): 9 s on 16 vCPUs (AMD EPYC).", "r²SCAN relaxation, 2 runs (12 atoms): 11 s (180 k-points, 5 steps) and 16 s (432 k-points, 4 steps) on 16 vCPUs (AMD EPYC).", "r²SCAN single point with band energies (12 atoms, 210 k-points, bands at 210 k-points): 12 s on 16 vCPUs (AMD EPYC).", "Together these used 18 vCPU-minutes."]}}